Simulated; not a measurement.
{"formula": "Mn2TiV3(PO4)6", "space_group": "P1", "property": "band gap and magnetic moments under pressure", "method": {"name": "r²SCAN+U (U = 1.7 eV on Mn, 1.4 eV on Ti and 1 eV on V), from cells of slightly less and more volume with the shape and atoms relaxed, at 0 K", "program": "dft", "known_error": "In our tests of r²SCAN on nine mostly stiff crystals without moments, the gap's dE/d ln V was on average 1.0 eV from the measured one and its dE/dP 7 meV per GPa, though a soft crystal's error per GPa can be many times that, and those tests say nothing of a magnet's slopes."}, "notes": ["The remaining notes are on the crystal's structure and ground state.", "In our tests on oxides, the gap in r²SCAN with a U missed measured ones by 0.5 eV on average, and was about as often too wide as too narrow.", "r²SCAN+U can choose the wrong magnetic order, or give one to a crystal that really has none.", "With a U, an order of the d orbitals can distort a crystal far more than it really does."], "caution": "Some of these results are doubtful; see the notes after them.", "values": {"gap_slope_with_pressure_meV_per_GPa": null, "gap_slope_with_log_volume_eV": null, "least_direct_gap_slope_with_log_volume_eV": null, "log_moment_slope_with_log_volume": 0.13, "hydrostatic_bulk_modulus_GPa": 140}, "structure": {"cell": {"a": 8.528, "b": 8.539, "c": 8.549, "alpha": 90.21, "beta": 119.85, "gamma": 119.78}, "sites": [["Mn", "1a", 0, 0, 0], ["Mn", "1a", 0.0016, 0.4973, 0.4994], ["Ti", "1a", 0.7079, 0.6437, 0.3533], ["V", "1a", 0.2806, 0.8566, 0.1385], ["V", "1a", 0.2888, 0.3513, 0.6439], ["V", "1a", 0.7183, 0.1416, 0.8586], ["P", "1a", 0.2072, 0.457, 0.2518], ["P", "1a", 0.2088, 0.9561, 0.4589], ["P", "1a", 0.4956, 0.7473, 0.9546], ["P", "1a", 0.5, 0.249, 0.0397], ["P", "1a", 0.7892, 0.0424, 0.5388], ["P", "1a", 0.7901, 0.5375, 0.7484], ["O", "1a", 0.0203, 0.7607, 0.4346], ["O", "1a", 0.0377, 0.2635, 0.0903], ["O", "1a", 0.1778, 0.4317, 0.4175], ["O", "1a", 0.1778, 0.9475, 0.2649], ["O", "1a", 0.1851, 0.1163, 0.503], ["O", "1a", 0.1859, 0.6162, 0.1993], ["O", "1a", 0.3142, 0.0879, 0.0475], ["O", "1a", 0.325, 0.5815, 0.7611], ["O", "1a", 0.3695, 0.8039, 0.9874], ["O", "1a", 0.3867, 0.3174, 0.8799], ["O", "1a", 0.4219, 0.9902, 0.6167], ["O", "1a", 0.4348, 0.5046, 0.3175], ["O", "1a", 0.5633, 0.4928, 0.6814], ["O", "1a", 0.577, 0.0112, 0.379], ["O", "1a", 0.6089, 0.6821, 0.1168], ["O", "1a", 0.6247, 0.1915, 0.0066], ["O", "1a", 0.6736, 0.4136, 0.2347], ["O", "1a", 0.6803, 0.91, 0.9466], ["O", "1a", 0.8077, 0.8804, 0.4925], ["O", "1a", 0.8163, 0.3817, 0.8085], ["O", "1a", 0.8196, 0.0517, 0.7323], ["O", "1a", 0.822, 0.5594, 0.5843], ["O", "1a", 0.9619, 0.7318, 0.9108], ["O", "1a", 0.9801, 0.2366, 0.5646]], "relaxed_in": "r²SCAN+U (U = 1.7 eV on Mn, 1.4 eV on Ti and 1 eV on V)", "starting_structure": "a calculated one from the Materials Project"}, "ground_state": {"method": "r²SCAN+U", "program": "dft", "energy_above_hull_meV_per_atom": 5, "band_gap_eV": 0.46, "magnetic_order": "antiferromagnetic", "kind_of_order_is_decided_in_this_method": false}, "notes_on_the_results": {"notes": ["With 2% less and more volume (steps of 0.02 in ln V), and the shape and atoms relaxed, in the same magnetic order, the pressure changes by +2.89 and −2.69 GPa, which is a bulk modulus of 140 GPa. Each 1% of volume changes a by 0.37%, b by 0.38% and c by 0.29%, and the angles too.", "The r²SCAN+U gap changes by −24 meV when squeezed and by +34 meV when stretched. Those make no single slope. The squeezed side alone gives a dE/d ln V of 1.20 eV and the stretched side 1.68, and neither counts as a result.", "The least direct gap changes by −24 meV when squeezed and by +34 meV when stretched. Those make no single slope. The squeezed side alone gives a dE/d ln V of 1.19 eV and the stretched side 1.68, and neither counts as a result.", "The integral of the spin density's size, which is 0.42 μB per atom, changes by −0.27% when squeezed and by +0.27% when stretched, so d ln m/d ln V is 0.13.", "The remaining notes are on the crystal's structure and ground state.", "The crystal's structure is within 0.1 Å of space group R3.", "The crystal's relaxation began in space group R3 with 36 atoms in the primitive cell, and didn't keep that symmetry.", "The magnetic order is undecided, since the lowest states are too close to rank with confidence."]}, "run_times": {"this_property": ["r²SCAN+U relaxation in a fixed cell, 9 runs (72 atoms, 60 k-points, spin-polarised): from 21 min (6 steps) to 49 min (15 steps) on 16 vCPUs, summing to 4.3 h.", "r²SCAN+U single point with band energies, 3 runs (72 atoms, 60 k-points, spin-polarised): from 5.4 min (bands at 47 k-points) to 6.8 min (bands at 48 k-points) on 16 vCPUs (AMD EPYC), summing to 18 min.", "Together these used 73 vCPU-hours."]}}